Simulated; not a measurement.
{"formula": "ErCuS2", "space_group": "Pnma", "property": "point defect", "of": {"defect": "Sm on Er's site"}, "method": {"name": "r²SCAN supercell at one k-point, searched from several starting structures in PBEsol, corrected for its size, and set against HSE06's band edges, with the 4f electrons of Sm held in the core, as many as Sm³⁺ has", "program": "VASP 6.6.1, with our DFT code for the band edges and the permittivity, and pydefect 0.10.1 for the correction", "known_error": "This sort of defect wasn't checked systematically, but donors' levels deeper than 0.1 eV were 0.4 eV from measured ones on average, and anion vacancies' 0.6 eV; any level at which the 4f shell of Sm gains or loses an electron is missing, and so is any charge that needs one; formation energies were 0.5 eV off for Schottky and Frenkel pairs, nearly all in halides, and a like calculation of neutral oxygen vacancies was 0.8 eV off."}, "notes": ["Charges from +2 to −4 were calculated, in a supercell of 64 atoms whose images lie 10.0 Å apart. There, at one mean-value k-point, away from Γ, VASP relaxed 26 defect structures with PBEsol, and then, with r²SCAN, the best at each charge that the defect held. A relaxation stops, often at its first step in the second functional, once it is predicted to gain under 4 meV more in the first or 8 meV in the second, and that gain is counted. One that runs out of steps may have up to 50 meV left. The size correction (after Kumagai and Oba) uses a static permittivity of 13.3 to 16.1 by axis.", "Aligned by the mean electrostatic potential, HSE06's valence-band top lies 0.63 eV below r²SCAN's, and its conduction-band bottom 0.10 eV above r²SCAN's, whose gap is 1.93 eV with the supercell's settings. The 4f electrons of Er are held in the core, so any band edge, level or trapping that they would bring is left out. Unless it is said below, a deep level stays put while those edges move, so its depth changes by that edge's shift.", "The competing phases have Sm only as trivalent, so a real phase with another valence could raise the defect's least cost.", "The 4f electrons of Sm are held in the core, so any band edge, level or trapping that they would bring is left out.", "An electron that might trap itself beside it wasn't sought. Only the nearest neighbours are listed, so longer bonds may be left out. HSE06 often makes so wide a gap too narrow, by a few tenths of an eV or, in the widest, by over 2 eV, so levels may lie further from one edge or both than is given, and one just inside the true gap may be missed. The edges' error also passes into the formation energies of charged states, and of those with a shallow or localised carrier.", "The remaining notes are on the crystal's structure and ground state.", "Er is calculated as trivalent, with its 4f electrons held in the core, so their moment and levels are left out. Its PAW file is pslibrary's, regenerated with an added f projector that was set by agreement with VASP.", "r²SCAN puts Cu's and Ag's filled d levels too high, so such a compound's gap is typically 0.6 to 1.1 eV too narrow, and can close."], "caution": "Some of these results are doubtful; see the notes after them.", "structure": {"cell": {"a": 13.278, "b": 3.911, "c": 6.214}, "sites": [["Er", "4c", 0.1341, 0.25, 0.0003], ["Cu", "4c", 0.4556, 0.25, 0.1215], ["S", "4c", 0.2956, 0.25, 0.2595], ["S", "4c", 0.4603, 0.25, 0.744]], "relaxed_in": "r²SCAN", "starting_structure": "a measured one from the Crystallography Open Database"}, "values": {"host_band_gap_eV": 2.66, "stable_charges": [0], "transition_levels": [], "formation_energy_with_fermi_level_at_valence_band_top_eV": {"0": 0.22, "-1": 3.21, "-2": 6.2}, "formation_energy_with_fermi_level_in_mid_gap_eV": 0.22, "growth_for_these_energies": {"favours_the_defect": "most", "chemical_potentials_from_elements_at_0_K_eV": {"Sm": -4.86, "Er": -4.81}, "in_equilibrium_with": ["solid SmCuS₂ from the Materials Project"]}}, "ground_state": {"method": "r²SCAN", "program": "our DFT code", "energy_above_hull_meV_per_atom": 0, "magnetic_order_without_4f_moments": "none"}, "notes_on_the_results": {"notes": ["The defect is neutral at every Fermi level, with no level in the gap. No negative state was found to be stable in the gap (though the crossing (0/−1) lies only 0.33 eV inside the conduction band).", "At a charge of 0, it has 6 S at 2.71 to 2.86 Å and 2 Cu at 3.29 Å, where Er had 6 S at 2.63 to 2.77 Å and 2 Cu at 3.28 Å.", "With the Fermi level at the valence-band top, the formation energy is 9.50 eV at a charge of −3 and 12.62 eV at −4. By these runs those charges are never stable, and in a larger cell the defect may not keep them."]}, "run_times": {"this_property": ["Our DFT code, r²SCAN single point (16 atoms, 30 k-points): 10 s on 4 vCPUs (AMD EPYC).", "Our DFT code, HSE06 single point with band energies (16 atoms, 30 k-points, bands at 4 k-points): 2.3 min on 16 vCPUs (AMD EPYC).", "Our DFT code, r²SCAN single point with band energies (16 atoms, 64 k-points, bands at 4 k-points): 19 s on 4 vCPUs (AMD EPYC).", "Our DFT code, r²SCAN DFPT Γ-point phonons, permittivity and Born charges with their ground state (16 atoms, 48 k-points, 384-point k-mesh for the field's response in a reduced basis): 8.5 min on 16 vCPUs (AMD EPYC).", "pydefect, finite-size charge corrections, 29 runs: 1 to 3 s each on 4 vCPUs, summing to 59 s.", "Its runs, timed or not, include those on the perfect crystal, and any on an element, but not those behind its hull of competing phases."]}}